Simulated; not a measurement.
{"material": "W(110) on YPO₄(100) (zircon structure)", "family": "metal films on oxides and halides", "design": {"metal": "W(110)", "substrate": "YPO4(100)"}, "interface": "W(110) on YPO₄(100) (zircon structure)", "metal_structure": "bcc", "model": "A clean film on a clean face, at 0 K. It is strained to a common cell with at least six of its atoms to a layer, and never to a smaller one or a multiple of that, even where the two lattices match, so it usually meets the face at many different sites. The work of adhesion is the work to part them, or twice the metal's surface energy if that is less. The contact angle follows from it by the Young–Dupré equation.", "method": "r²SCAN+rVV10 with PAW at 450 eV, in the DFT code. The learned potential PET-MAD searched for the face's reconstruction and the film's placing, and DFT relaxed the lowest that it found, with the ceramic's lower half held and the film's outer layers rigid. There is no dipole correction. Each material's crystal and surface energy, and an insulator's band edges, were calculated once beforehand, and aren't among this design's timed runs.", "check_against_measurements": {"summary": "The work of adhesion was compared with published wetting, mostly read at second hand (Harding 1970, Ogino 1973, Li 1992, Gladkikh 2015, and others). Nearly all is of liquid drops, whose works were divided by 0.78, the median ratio of the liquids' measured tensions to the calculated surface energies. On 46 pairs, changes were 0.73 J/m² off, against 0.84 for predicting none, but changes of substrate alone were no better than predicting none, and Fe, Co and Ni on silica came out about 1 J/m² too low. So the least change is supported only for a change of metal. A single contact angle, fitted to all pairs, does better, at 0.60. Pairs that reacted in the laboratory were left out, though some are allowed here, such as Ti on MgO. The angle was not scored, and the height and the barrier are unchecked. Three pairs that were found later, on Y₂O₃ and BaTiO₃, were missed by 0.4 to 0.6 J/m², and leave those figures nearly as they are. Only 16 of the listed crystals were compared, so the rest are unchecked, as are films of Sb, Bi and compounds.", "properties": {"work of adhesion": {"bar": "missed, with an error in a change of 0.73 J/m² where at most 0.45 was allowed, and 73% of signs right where 80% were needed", "least_change_taken_as_resolved": "0.8 J/m²"}}, "failed": {"a work of adhesion's change between two substrates": "an error in a change of 0.68 J/m², against a bar of 0.45 and 0.60 for predicting no change"}}, "work_of_adhesion_J_per_m2": 0.99, "work_to_part_J_per_m2": 0.99, "work_to_part_before_sides_relax_J_per_m2": 1.42, "work_to_part_by_PET_MAD_J_per_m2": 0.56, "given_back_as_sides_relax_J_per_m2": {"film": 0.13, "ceramic": 0.3}, "contact_angle_degrees": 138, "metal_surface_energy_J_per_m2": 3.91, "ceramic_surface_energy_mean_of_both_faces_J_per_m2": 0.93, "first_layer_above_highest_ceramic_atom_angstrom": 2.14, "first_layer_to_nearest_ceramic_atom": {"W–O": {"least_angstrom": 2.16, "mean_angstrom": 2.93, "film_atoms": 12, "film_atoms_near_the_least": 4, "near_means_within_angstrom": 0.35}, "W–P": {"least_angstrom": 3.37, "mean_angstrom": 3.89, "film_atoms": 12, "film_atoms_near_the_least": 4, "near_means_within_angstrom": 0.35}, "W–Y": {"least_angstrom": 3.43, "mean_angstrom": 3.82, "film_atoms": 12, "film_atoms_near_the_least": 7, "near_means_within_angstrom": 0.35}}, "in_the_top_angstrom_of_a_cell_of_the_bare_face": "2 O", "area_angstrom2": 82.8, "film_principal_strains": [0.0254, -0.048], "angle_as_laid_between_film_shortest_in_plane_bond_and_face_shortest_repeat_degrees": 56.7, "k_mesh": [4, 2, 1], "electron_barrier_with_HSE06_edges_eV": 3.43, "ceramic_HSE06_gap_on_its_mesh_eV": 7.91, "barrier_range_over_the_middle_atoms_eV": 0.25, "barrier_definition": "The bulk's HSE06 conduction edge, lined up on the electrostatic potential at the slab's middle atoms, less the slab's r²SCAN+rVV10 Fermi level. The range is the span of those atoms' line-ups. That span is between single sites of a thin, relaxed slab, and isn't the mean's error. In 173 test designs the innermost atoms alone moved the mean by at most about 0.25 eV.", "bulk_HSE06_and_r2SCAN_edges_seconds_on_16_CPUs": 46, "crystals": ["YPO₄ is indexed in I41/amd, with a = 6.876 Å, c = 6.019 Å, as DFT relaxed it. It started from the Crystallography Open Database's entry 1530427, which PET-MAD relaxed first."], "structure_relaxed_by_PET_MAD": {"cell_angstrom": [[6.019, 0.0, 0.0], [0.0, 13.753, 0.0], [0.0, 0.0, 29.15]], "elements": ["O", "O", "O", "O", "P", "P", "O", "O", "O", "O", "O", "O", "Y", "Y", "Y", "Y", "P", "P", "O", "O", "O", "O", "O", "O", "O", "O", "O", "O", "P", "P", "O", "O", "O", "O", "O", "O", "Y", "Y", "Y", "Y", "P", "P", "O", "O", "O", "O", "O", "O", "O", "O", "O", "O", "P", "P", "O", "O", "O", "O", "O", "O", "Y", "Y", "Y", "Y", "P", "P", "O", "O", "O", "O", "O", "O", "W", "W", "W", "W", "W", "W", "W", "W", "W", "W", "W", "W", "W", "W", "W", "W", "W", "W", "W", "W", "W", "W", "W", "W", "W", "W", "W", "W", "W", "W", "W", "W", "W", "W", "W", "W", "W", "W", "W", "W", "W", "W", "W", "W", "W", "W", "W", "W"], "positions_angstrom": [[3.521, 3.437, 5.5], [3.521, 10.314, 5.5], [4.0, -0.0, 5.5], [4.0, 6.876, 5.5], [4.531, 3.439, 6.621], [4.531, 10.315, 6.621], [1.987, 1.187, 6.608], [1.987, 8.064, 6.608], [5.536, 2.251, 6.607], [5.536, 9.127, 6.607], [5.535, 4.627, 6.606], [5.535, 11.503, 6.606], [1.598, 3.438, 6.745], [1.598, 10.315, 6.745], [5.924, 0.0, 6.743], [5.924, 6.877, 6.743], [2.992, 13.752, 6.622], [2.992, 6.876, 6.622], [1.987, 5.688, 6.609], [1.987, 12.565, 6.609], [3.885, 0.0, 7.91], [3.885, 6.876, 7.91], [3.639, 3.438, 7.911], [3.639, 10.314, 7.911], [0.538, 13.752, 8.936], [0.538, 6.876, 8.936], [0.966, 3.439, 8.935], [0.966, 10.316, 8.935], [1.505, 0.0, 10.14], [1.505, 6.876, 10.14], [5.06, 4.644, 10.14], [5.06, 11.52, 10.14], [2.463, 5.671, 10.14], [2.463, 12.547, 10.14], [2.463, 1.206, 10.14], [2.463, 8.082, 10.14], [4.514, 0.0, 10.14], [4.514, 6.876, 10.14], [3.009, 3.438, 10.14], [3.009, 10.315, 10.14], [0.0, 3.438, 10.14], [0.0, 10.315, 10.14], [5.06, 2.233, 10.14], [5.06, 9.109, 10.14], [0.946, 3.427, 11.368], [0.961, 10.302, 11.36], [0.54, 13.764, 11.358], [0.563, 6.885, 11.368], [3.546, 3.423, 12.38], [3.581, 10.25, 12.438], [3.927, 13.782, 12.406], [4.009, 6.872, 12.374], [4.51, 3.468, 13.566], [4.607, 10.292, 13.576], [1.96, 1.193, 13.59], [2.134, 8.066, 13.636], [5.408, 2.227, 13.656], [5.563, 9.086, 13.599], [5.511, 4.63, 13.54], [5.541, 11.501, 13.508], [1.498, 3.432, 13.614], [1.565, 10.288, 13.621], [5.929, 13.746, 13.623], [6.062, 6.858, 13.62], [2.892, 13.722, 13.537], [3.047, 6.836, 13.56], [2.057, 5.664, 13.534], [1.944, 12.526, 13.455], [3.774, -0.136, 14.799], [4.044, 6.748, 14.743], [3.521, 3.593, 14.75], [3.739, 10.36, 14.861], [1.556, 11.005, 17.018], [3.139, 13.296, 16.847], [1.558, 6.368, 16.97], [3.07, 8.705, 16.969], [4.592, 10.959, 16.859], [0.153, 13.245, 17.022], [1.599, 1.788, 16.968], [3.136, 4.041, 16.81], [4.567, 6.427, 16.8], [0.111, 8.69, 16.944], [4.684, 1.79, 16.998], [0.132, 4.12, 16.966], [0.105, 10.966, 19.174], [1.605, 13.271, 19.187], [0.102, 6.392, 19.146], [1.604, 8.677, 19.148], [3.132, 10.993, 19.153], [4.598, 13.252, 19.161], [0.102, 1.813, 19.162], [1.602, 4.096, 19.15], [3.122, 6.372, 19.134], [4.61, 8.677, 19.134], [3.114, 1.807, 19.147], [4.6, 4.12, 19.138], [1.604, 10.975, 21.415], [3.109, 13.268, 21.415], [1.604, 6.391, 21.415], [3.109, 8.683, 21.415], [4.613, 10.975, 21.415], [0.099, 13.268, 21.415], [1.604, 1.807, 21.415], [3.109, 4.099, 21.415], [4.613, 6.391, 21.415], [0.099, 8.683, 21.415], [4.613, 1.807, 21.415], [0.099, 4.099, 21.415], [0.099, 10.975, 23.65], [1.604, 13.268, 23.65], [0.099, 6.391, 23.65], [1.604, 8.683, 23.65], [3.108, 10.975, 23.65], [4.613, 13.268, 23.65], [0.099, 1.807, 23.65], [1.604, 4.099, 23.65], [3.108, 6.391, 23.65], [4.613, 8.683, 23.65], [3.108, 1.807, 23.65], [4.613, 4.099, 23.65]]}, "structure_relaxed_by_DFT": {"cell_angstrom": [[6.019, 0.0, 0.0], [0.0, 13.753, 0.0], [0.0, 0.0, 29.15]], "elements": ["O", "O", "O", "O", "P", "P", "O", "O", "O", "O", "O", "O", "Y", "Y", "Y", "Y", "P", "P", "O", "O", "O", "O", "O", "O", "O", "O", "O", "O", "P", "P", "O", "O", "O", "O", "O", "O", "Y", "Y", "Y", "Y", "P", "P", "O", "O", "O", "O", "O", "O", "O", "O", "O", "O", "P", "P", "O", "O", "O", "O", "O", "O", "Y", "Y", "Y", "Y", "P", "P", "O", "O", "O", "O", "O", "O", "W", "W", "W", "W", "W", "W", "W", "W", "W", "W", "W", "W", "W", "W", "W", "W", "W", "W", "W", "W", "W", "W", "W", "W", "W", "W", "W", "W", "W", "W", "W", "W", "W", "W", "W", "W", "W", "W", "W", "W", "W", "W", "W", "W", "W", "W", "W", "W"], "positions_angstrom": [[3.521, 3.437, 5.5], [3.521, 10.314, 5.5], [4.0, -0.0, 5.5], [4.0, 6.876, 5.5], [4.531, 3.439, 6.621], [4.531, 10.315, 6.621], [1.987, 1.187, 6.608], [1.987, 8.064, 6.608], [5.536, 2.251, 6.607], [5.536, 9.127, 6.607], [5.535, 4.627, 6.606], [5.535, 11.503, 6.606], [1.598, 3.438, 6.745], [1.598, 10.315, 6.745], [5.924, 0.0, 6.743], [5.924, 6.877, 6.743], [2.992, 13.752, 6.622], [2.992, 6.876, 6.622], [1.987, 5.688, 6.609], [1.987, 12.565, 6.609], [3.885, 0.0, 7.91], [3.885, 6.876, 7.91], [3.639, 3.438, 7.911], [3.639, 10.314, 7.911], [0.538, 13.752, 8.936], [0.538, 6.876, 8.936], [0.966, 3.439, 8.935], [0.966, 10.316, 8.935], [1.505, 0.0, 10.14], [1.505, 6.876, 10.14], [5.06, 4.644, 10.14], [5.06, 11.52, 10.14], [2.463, 5.671, 10.14], [2.463, 12.547, 10.14], [2.463, 1.206, 10.14], [2.463, 8.082, 10.14], [4.514, 0.0, 10.14], [4.514, 6.876, 10.14], [3.009, 3.438, 10.14], [3.009, 10.315, 10.14], [0.0, 3.438, 10.14], [0.0, 10.315, 10.14], [5.06, 2.233, 10.14], [5.06, 9.109, 10.14], [0.954, 3.43, 11.353], [0.973, 10.296, 11.342], [0.532, 13.773, 11.342], [0.554, 6.885, 11.353], [3.537, 3.439, 12.359], [3.578, 10.258, 12.391], [3.948, 13.812, 12.376], [4.009, 6.889, 12.355], [4.505, 3.487, 13.548], [4.626, 10.322, 13.511], [1.96, 1.212, 13.544], [2.14, 8.086, 13.629], [5.4, 2.244, 13.644], [5.577, 9.111, 13.552], [5.513, 4.644, 13.503], [5.562, 11.525, 13.399], [1.497, 3.446, 13.608], [1.59, 10.325, 13.634], [5.931, 13.751, 13.642], [6.058, 6.882, 13.603], [2.897, 13.745, 13.491], [3.05, 6.852, 13.549], [2.05, 5.687, 13.517], [1.954, 12.548, 13.382], [3.762, -0.123, 14.762], [4.057, 6.748, 14.72], [3.508, 3.623, 14.723], [3.771, 10.421, 14.794], [1.533, 10.996, 17.022], [3.113, 13.28, 16.818], [1.542, 6.365, 16.985], [3.026, 8.692, 16.986], [4.571, 10.954, 16.831], [0.126, 13.238, 17.025], [1.589, 1.784, 16.973], [3.117, 4.041, 16.808], [4.553, 6.421, 16.807], [0.071, 8.683, 16.966], [4.668, 1.786, 16.994], [0.112, 4.109, 16.986], [0.08, 10.97, 19.161], [1.592, 13.26, 19.17], [0.079, 6.385, 19.138], [1.581, 8.676, 19.143], [3.101, 10.987, 19.134], [4.588, 13.243, 19.138], [0.086, 1.8, 19.146], [1.588, 4.092, 19.14], [3.096, 6.369, 19.118], [4.592, 8.674, 19.123], [3.095, 1.801, 19.126], [4.589, 4.11, 19.122], [1.588, 10.969, 21.4], [3.092, 13.261, 21.4], [1.588, 6.385, 21.4], [3.092, 8.677, 21.4], [4.597, 10.969, 21.4], [0.083, 13.261, 21.4], [1.588, 1.8, 21.4], [3.092, 4.093, 21.4], [4.597, 6.385, 21.4], [0.083, 8.677, 21.4], [4.597, 1.8, 21.4], [0.083, 4.093, 21.4], [0.083, 10.969, 23.635], [1.588, 13.261, 23.635], [0.083, 6.385, 23.635], [1.588, 8.677, 23.635], [3.092, 10.969, 23.635], [4.597, 13.261, 23.635], [0.083, 1.8, 23.635], [1.588, 4.093, 23.635], [3.092, 6.385, 23.635], [4.597, 8.677, 23.635], [3.092, 1.8, 23.635], [4.597, 4.093, 23.635]]}, "run_times": ["search of a film's placings with PET-MAD (120 atoms): 115 s on 16 vCPUs (AMD EPYC).", "r²SCAN+rVV10 relaxation of a slab, 5 runs (48 to 120 atoms): 36 to 168 s each on 16 vCPUs (AMD EPYC, Intel Xeon).", "r²SCAN+rVV10 levels of a slab (120 atoms): 82 s on 16 vCPUs (AMD EPYC)."]}